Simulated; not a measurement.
{"formula": "Ca2Pt4SnSb3", "space_group": "P-4m2", "property": "Bader charges", "method": {"name": "r²SCAN, with Bader's analysis of the density", "program": "our DFT code", "known_error": "In our tests on over 100 crystals, our DFT code's and VASP's mean charges of an element differed by 0.01 e in the median, and by about 0.3 e at most, in perchlorates, where our DFT code's match a calculation with all the electrons."}, "notes": ["Sites are numbered by element in the order of the structure's list, and are given only where an element's atoms differ by 0.05 e or more.", "A Bader charge is not an oxidation state: in a salt it's usually smaller, and in an alloy it also counts how the atoms share the space.", "Our own script averages the atoms' charges, and gives any maximum of the density on a bond between two like atoms of a non-metal or metalloid to those atoms.", "Electrons between the atoms, as in an electride, count as an atom's unless the density has a maximum there.", "The values leave out spin–orbit coupling."], "structure": {"cell": {"a": 4.572, "c": 10.76}, "sites": [["Ca", "2g", 0, 0.5, 0.2333], ["Pt", "1a", 0, 0, 0], ["Pt", "1b", 0.5, 0.5, 0], ["Pt", "2g", 0, 0.5, 0.6304], ["Sn", "1c", 0.5, 0.5, 0.5], ["Sb", "1d", 0, 0, 0.5], ["Sb", "2g", 0, 0.5, 0.8708]], "relaxed_in": "r²SCAN", "starting_structure": "a calculated one from the Alexandria database"}, "values": {"mean_charges_e": {"Ca": 1.47, "Pt": -1.14, "Sn": 0.6, "Sb": 0.34}, "charges_of_unlike_sites_e": {"Pt1": -0.95, "Pt2": -0.94, "Pt3": -1.34}, "mean_basin_volumes_Å3": {"Ca": 14.9, "Pt": 26.2, "Sn": 21.2, "Sb": 23.0}}, "ground_state": {"method": "r²SCAN", "program": "our DFT code", "energy_above_hull_meV_per_atom": 93, "magnetic_order": "none"}, "run_times": {"this_property": ["Our DFT code, r²SCAN single point with Bader charges (10 atoms, 384 k-points): 71 s on 4 vCPUs (Intel Xeon)."]}}